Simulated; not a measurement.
{"formula": "RhSi3P3", "space_group": "P2_1", "property": "band gap", "method": {"name": "HSE06, without phonons or spin–orbit coupling, but for the values that name the coupling", "program": "dft"}, "notes": ["HSE06's band edges were sought on its k-mesh, at points where the ground state's bands lie at or near their edges, and where its own levels pointed to a narrower gap. So a place that symmetry doesn't fix is usually taken from those bands, and is only rough.", "Coordinates of k are in the reciprocal axes of the conventional cell."], "caution": "The crystal's structure or ground state is in some doubt; see the notes after the results.", "values": {"band_gap_eV": 1.78, "gap_type": "indirect", "valence_top_at": "near k = (0.03, 0.47, 0.14)", "conduction_bottom_at": "near k = (0.4, 0.47, −0.03)", "least_direct_gap_eV": 2.04, "least_direct_gap_at": "near k = (0.3, 0.42, 0.08)", "band_gap_with_spin_orbit_eV": 1.77}, "structure": {"cell": {"a": 6.065, "b": 5.865, "c": 13.061, "beta": 90.02}, "sites": [["Rh", "2a", 0.012, 0, 0.3795], ["Rh", "2a", 0.4849, 0.0705, 0.8796], ["Si", "2a", 0.0626, 0.531, 0.9299], ["Si", "2a", 0.0849, 0.3751, 0.4515], ["Si", "2a", 0.1604, 0.5019, 0.1821], ["Si", "2a", 0.3739, 0.9655, 0.715], ["Si", "2a", 0.3719, 0.9456, 0.4279], ["Si", "2a", 0.4683, 0.9487, 0.1727], ["P", "2a", 0.0305, 0.1123, 0.6747], ["P", "2a", 0.1133, 0.1436, 0.9267], ["P", "2a", 0.1304, 0.1136, 0.2111], ["P", "2a", 0.3589, 0.5785, 0.6814], ["P", "2a", 0.4034, 0.6869, 0.9476], ["P", "2a", 0.4386, 0.5535, 0.4301]], "relaxed_in": "r²SCAN", "starting_structure": "a guess, made by putting other elements into another crystal's structure, and relaxing or resizing it with learned potentials"}, "ground_state": {"method": "r²SCAN", "program": "dft", "energy_above_hull_meV_per_atom": 26, "band_gap_eV": 1.42, "magnetic_order": "none"}, "notes_on_the_results": {"notes": ["The gap with spin–orbit coupling is HSE06's, less the 0.01 eV that the coupling takes from the gap in r²SCAN on this structure.", "The remaining notes are on the crystal's structure and ground state.", "The crystal lies 26 meV per atom above another structure of this formula, one from our own calculations in space group Cm."], "on_the_method": {"known_error": "In our tests on 13 compounds of Ru, Rh or Os without moments, to which it gave under 2.3 eV, HSE06's gap was always wider than the measured one, by 0.35 eV on average."}}, "run_times": {"this_property": ["HSE06 single point with band energies (28 atoms, 36 k-points, bands at 11 k-points): 68 s on 32 vCPUs (AMD EPYC).", "r²SCAN+SOC single point with band energies (28 atoms, 24 k-points, with a search for the band edges over many further k-points): 1.9 min on 16 vCPUs (AMD EPYC).", "Together these used 66 vCPU-minutes.", "Of these, the runs added for a study of the band edges with spin–orbit coupling (methods run: r²SCAN+SOC) used 30 vCPU-minutes.", "A calculation may also rest on runs that weren't added for it."]}}